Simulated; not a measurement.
{"formula": "SrYSe2", "space_group": "R-3m", "property": "relaxed structure and formation energy", "method": {"name": "r²SCAN+rVV10", "program": "dft"}, "notes": ["A learned potential took the relaxation's first steps, and DFT finished it. No distortion of lower symmetry was looked for, except any that an order of spins or orbitals brings, so the crystal may be unstable against one.", "The hull is built from a list of measured and predicted phases of these elements, in the same method. Most of those were relaxed by a learned potential and then loosely by DFT, which in a few left the potential's cell as it was.", "In our tests the cohesive energies of 22 transition metals missed by 0.4 eV per atom on average, and a compound carries its elements' errors in proportion.", "The states at the Fermi level are averaged over about 0.1 eV.", "The formation energy is relative to fcc Sr (ferromagnetic in r²SCAN+rVV10, unlike the real metal; the moments lower that metal by about 8 meV per Sr atom), hcp Y (ferromagnetic in r²SCAN+rVV10, unlike the real metal; the moments lower that metal by about 40 meV per Y atom) and trigonal Se.", "Our list of phases has no other structure of this formula, so none was compared."], "structure": {"cell": {"a": 4.175, "c": 21}, "sites": [["Sr", "3a", 0, 0, 0], ["Y", "3b", 0, 0, 0.5], ["Se", "6c", 0, 0, 0.2439]], "relaxed_in": "r²SCAN+rVV10", "before_relaxation": {"source": "a calculated one from the Alexandria database", "space_group": "R-3m", "cell": {"a": 4.213, "c": 21.135}, "sites": [["Sr", "3a", 0, 0, 0], ["Y", "3b", 0, 0, 0.5], ["Se", "6c", 0, 0, 0.2437]]}}, "values": {"formation_energy_eV_per_atom": -2.191, "energy_above_hull_meV_per_atom": 24, "cohesive_energy_eV_per_atom": 5.11, "band_gap_eV": 0.0, "states_at_fermi_level_per_eV_per_atom": 0.38, "unenhanced_sommerfeld_coefficient_mJ_per_K2_per_mol_of_atoms": 0.89, "density_g_per_cm3": 5.26, "volume_Å3_per_atom": 26.42, "magnetic_order": "none", "dimensions_of_bonding": 3, "is_polar": false, "nearest_neighbours_Å": {"Y–Se": 2.9, "Sr–Se": 3.06}, "neighbours": {"Sr": "6 Se at 3.06 Å [SrSe₆ octahedron, angles 86 to 94°]", "Y": "6 Se at 2.90 Å [YSe₆ octahedron]", "Se": "3 Y at 2.90 Å and 3 Sr at 3.06 Å"}, "lowest_mixture_of_other_formulas": [{"formula": "SrSe", "space_group": "Fm-3m", "share_of_atoms": 0.5, "formation_energy_eV_per_atom": -2.388, "structure_is_from": "the Materials Project"}, {"formula": "YSe", "space_group": "Fm-3m", "share_of_atoms": 0.5, "formation_energy_eV_per_atom": -2.041, "structure_is_from": "the Materials Project"}], "energy_above_that_mixture_meV_per_atom": 24}, "notes_on_the_results": {"notes": ["Through its 6 Se, Sr shares edges with 6 Sr and 6 Y, and corners with 6 Y. Through its 6 Se, Y shares edges with 6 Sr and 6 Y, and corners with 6 Sr.", "No lower state came from starting with parallel or opposed spins."], "on_the_method": {"known_error": "On compounds with a large volume per atom in our tests, it missed measured formation enthalpies by 0.06 eV per atom and volumes by 1.7% on average. Its competing phases and elements may have used any of our builds. Put on one zero, their energies agreed within 0.13 meV per atom in nine of ten, but about one magnetic run in fifty ended in another state."}}, "run_times": {"relaxation_and_ground_state": ["The learned potential PET-MAD, first guess at the structure, which DFT may not use (4 atoms): 16 s on 4 vCPUs (AMD EPYC).", "r²SCAN+rVV10 single point, 7 runs: from 4 s (4 atoms, 338 k-points, light settings) to 11 s (8 atoms, 169 k-points, spin-polarised, light settings) on 4 vCPUs (AMD EPYC), summing to 49 s.", "r²SCAN+rVV10 single point, 2 runs (8 atoms, 196 k-points, spin-polarised, light settings): 7 to 12 s each on 16 vCPUs (AMD EPYC).", "r²SCAN+rVV10 relaxation (4 atoms, 392 k-points, 4 steps): 10 s on 4 vCPUs (AMD EPYC).", "r²SCAN+rVV10 relaxation (4 atoms, 2,048 k-points, 4 steps): 13 s on 16 vCPUs (AMD EPYC).", "r²SCAN+rVV10 single point with band energies (4 atoms, 500 k-points, bands at 213 k-points): 8 s on 4 vCPUs (AMD EPYC).", "Together these used 14 vCPU-minutes."]}}